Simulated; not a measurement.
{"formula": "TiNb2Ir5", "space_group": "Pbam", "property": "Mössbauer parameters", "of": {"nucleus": "193Ir"}, "method": {"name": "r²SCAN", "program": "dft", "known_error": "These runs use's own PAW data, which differ from the ground state's."}, "notes": ["Spin–orbit coupling is left out, which can move the gradients at and beside Ir. In our tests it moved some heavy elements' by next to nothing, and Bi's in Bi₂Se₃ by over half."], "structure": {"cell": {"a": 5.558, "b": 11.042, "c": 3.964}, "sites": [["Ti", "2a", 0, 0, 0], ["Nb", "4h", 0.2077, 0.3634, 0.5], ["Ir", "2c", 0, 0.5, 0], ["Ir", "4g", 0.0272, 0.7523, 0], ["Ir", "4h", 0.2268, 0.1177, 0.5]], "relaxed_in": "r²SCAN", "starting_structure": "a calculated one from the Alexandria database"}, "values": {"sites": {"Ir1": {"isomer_shift_mm_per_s": 0.86, "quadrupole_splitting_mm_per_s": 0.8, "Vzz_1e21_V_per_m2": 5.21, "asymmetry": 0.05, "Vzz_axis": "towards a neighbouring Ir"}, "Ir2": {"isomer_shift_mm_per_s": 0.76, "quadrupole_splitting_mm_per_s": -1.01, "Vzz_1e21_V_per_m2": -6.35, "asymmetry": 0.42, "Vzz_axis": "at 48° to its shortest bond (to Nb)"}, "Ir3": {"isomer_shift_mm_per_s": 0.79, "quadrupole_splitting_mm_per_s": -0.3, "Vzz_1e21_V_per_m2": -1.94, "asymmetry": 0.0, "Vzz_axis": "at 73° to its shortest bond (to Nb)"}}, "mean_isomer_shift_mm_per_s": 0.79}, "ground_state": {"method": "r²SCAN", "program": "dft", "energy_above_hull_meV_per_atom": 59, "magnetic_order": "none"}, "notes_on_the_results": {"notes": ["The parameters are for atoms at rest. Velocities are for the γ ray of 73 keV. The splitting has the sign of eQVzz, for the ground level's tabulated quadrupole moment Q of +751 mb (Stone, IAEA, INDC(NDS)-0833, 2021). A site's number counts its element's sites in the structure's order.", "By Löwdin's projections in the DFT code, Ir1's d orbitals hold 7.92 electrons, and dxy + dx²−y² − (dxz + dyz)/2 − dz² is +0.03, with z along the axis of Vzz; Ir2's d orbitals hold 7.91 electrons, and dxy + dx²−y² − (dxz + dyz)/2 − dz² is −0.04, with z along the axis of Vzz; Ir3's d orbitals hold 7.93 electrons, and dxy + dx²−y² − (dxz + dyz)/2 − dz² is +0.04, with z along the axis of Vzz. These counts move charge from anions to cations, so they compare only between sites with like neighbours, and to about 0.03 electron. A positive imbalance makes Vzz more positive, but uneven p orbitals, which aren't counted, often outweigh it.", "The isomer shift is against Ir metal, from the density at the nucleus by a straight line that is fitted to the measured shifts of 7 sites. So few sites make the known error itself unsure, and five of them are complex ions, which we calculated in salts of our own choice."]}, "run_times": {"this_property": ["r²SCAN single point with electric field gradients (16 atoms, 704 k-points): 1.8 min on 4 vCPUs (Intel Xeon).", "r²SCAN single point with electric field gradients on a coarser k-mesh as a check (16 atoms, 378 k-points): 92 s on 4 vCPUs (Intel Xeon).", "r²SCAN single point (16 atoms, 378 k-points): 42 s on 16 vCPUs (Intel Xeon).", "Together these used 24 vCPU-minutes."]}}